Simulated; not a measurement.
{"formula": "Hf2Pd3Au4", "space_group": "C2/m", "property": "electric field gradients and quadrupole couplings", "method": {"name": "r²SCAN", "program": "our DFT code", "known_error": "These runs use's own PAW data, which differ from the ground state's."}, "notes": ["The gradients are for atoms at rest. Vzz is the tensor's principal value of largest size. A coupling is the size of eQVzz/h, for the isotope's tabulated quadrupole moment Q (Stone, IAEA, INDC(NDS)-0833, 2021). A site's number counts its element's sites in the structure's order.", "Spin–orbit coupling is left out, which can move the gradients at and beside Hf and Au. In our tests it moved some heavy elements' by next to nothing, and Bi's in Bi₂Se₃ by over half."], "caution": "Some of these results are doubtful; see the notes after them.", "structure": {"cell": {"a": 9.342, "b": 3.992, "c": 8.745, "beta": 110.97}, "sites": [["Hf", "4i", 0.3295, 0, 0.7685], ["Pd", "2a", 0, 0, 0], ["Pd", "4i", 0.3283, 0, 0.4391], ["Au", "4i", 0.0034, 0, 0.3341], ["Au", "4i", 0.3346, 0, 0.1096]], "relaxed_in": "r²SCAN", "starting_structure": "a calculated one from the Alexandria database"}, "values": {"sites": {"Hf": {"Vzz_1e21_V_per_m2": -3.63, "asymmetry": 0.61, "isotope": "177Hf", "quadrupole_coupling_size_MHz": 296, "highest_NQR_line_MHz": 60.9}, "Pd1": {"Vzz_1e21_V_per_m2": -9.92, "asymmetry": 0.5, "isotope": "105Pd", "quadrupole_coupling_size_MHz": 158, "highest_NQR_line_MHz": 45.4}, "Pd2": {"Vzz_1e21_V_per_m2": -5.15, "asymmetry": 0.05, "isotope": "105Pd", "quadrupole_coupling_size_MHz": 82.2, "highest_NQR_line_MHz": 24.6}, "Au1": {"Vzz_1e21_V_per_m2": -4.23, "asymmetry": 0.17, "Vzz_axis": "at 22° to its shortest bond (to Pd)", "isotope": "197Au", "quadrupole_coupling_size_MHz": 55.9, "highest_NQR_line_MHz": 28.1}, "Au2": {"Vzz_1e21_V_per_m2": -7.03, "asymmetry": 0.37, "Vzz_axis": "at 72° to its shortest bond (to Au)", "isotope": "197Au", "quadrupole_coupling_size_MHz": 93.0, "highest_NQR_line_MHz": 47.5}}}, "ground_state": {"method": "r²SCAN", "program": "our DFT code", "energy_above_hull_meV_per_atom": 5, "magnetic_order": "none"}, "notes_on_the_results": {"notes": ["By Löwdin's projections in our DFT code, Au1's d orbitals hold 9.61 electrons, and dxy + dx²−y² − (dxz + dyz)/2 − dz² is +0.01, with z along the axis of Vzz; Au2's d orbitals hold 9.59 electrons, and dxy + dx²−y² − (dxz + dyz)/2 − dz² is +0.01, with z along the axis of Vzz. These counts move charge from anions to cations, so they compare only between sites with like neighbours, and to about 0.03 electron. A positive imbalance makes Vzz more positive, but uneven p orbitals, which aren't counted, often outweigh it.", "The gradient at Pd1 and Pd2 is what is left of large parts that cancel. In our repeats of gradients over 0.3 × 10²¹ V/m² that passed our other checks, our DFT code's and VASP's sizes differed by over a quarter at 3 of 36 sites of Pd.", "The gradient at Au1 and Au2 is less sure than the known error says. Those of linear gold(I) were 11 to 38% too small, and those of square-planar gold(III) up to 1.9 mm/s off, most of all where the measured one is near zero.", "At Hf, Pd1 and Pd2, a coarser mesh of k-points may change the gradient by up to a quarter, or by 0.04 × 10²¹ V/m² where it is small."]}, "run_times": {"this_property": ["Our DFT code, r²SCAN single point with electric field gradients (9 atoms, 2,904 k-points): 1.8 min on 16 vCPUs (Intel Xeon).", "Our DFT code, r²SCAN single point with electric field gradients on a coarser k-mesh as a check (9 atoms, 1,512 k-points): 58 s on 16 vCPUs (Intel Xeon).", "Our DFT code, r²SCAN single point (9 atoms, 675 k-points): 22 s on 16 vCPUs (AMD EPYC).", "Together these used 50 vCPU-minutes."]}}